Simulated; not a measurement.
{"material": "In₀.₁₈₇₅Al₀.₈₁₂₅N/In₀.₁₂₅Al₀.₂₅Ga₀.₆₂₅N on GaN(0001)", "family": "junctions of wurtzite nitrides and oxides", "design": {"substrate": "GaN", "face": "0001", "first": "In0.1875Al0.8125N", "second": "In0.125Al0.25Ga0.625N"}, "method": "VASP, version 6.6.1. Each layer is strained to the substrate's lattice and relaxed in r²SCAN+rVV10, an alloy as one quasirandom cell of 32 atoms. Its band edges are HSE06's, plus the shift that spin–orbit coupling gives the valence edge at Γ in r²SCAN. An alloy's conduction edge is the centre of its lowest valley, by our own unfolding of the cell's states. A cubic alloy's valence edge comes from the centre of its cell's three top levels, which our own code splits again by the standard three-band formula, with the parent crystals' calculated splitting under that strain and the cell's own strength of spin–orbit coupling. A superlattice of the two, of 24 to 128 atoms and relaxed in r²SCAN, lines them up by the electrostatic potential at its inner atoms. Our own optimiser moves the atoms, and a step whose electrons don't converge is discarded and repeated with another algorithm.", "check_against_measurements": {"summary": "Against ten measured wurtzite junctions, all with GaN or ZnO as one side, changes in the barrier for holes were worse than predicting none. That comes from ScAlN on GaN, which missed a second-hand value (Jin et al., 2020, as quoted by Lonergan et al., 2026) by 0.79 eV. Our DFT code gives the same barrier within 0.01, and the cause is unchecked. Scandium was left out of these rules after that was seen. The other nine missed by 0.07 on average, where their measured barriers average only 0.11 and none is over 0.25, so they miss the bar too. Of four barriers for electrons, two came out at about half the measured value, and one at over twice it. Larger barriers are unchecked, and the gaps weren't scored.", "properties": {"barrier for electrons": {"bar": "missed, with only four measured junctions against the six needed, which were 0.18 eV off on barriers that average 0.33", "least_change_taken_as_resolved": "0.35 eV"}, "barrier for holes": {"bar": "missed, with an error in a change of 0.25 eV, or 0.09 without one junction with scandium, where predicting no change has 0.17 and the bar is half of that", "least_change_taken_as_resolved": "0.35 eV"}}, "failed": {"barrier for holes, counting one junction with scandium, which was then left out of the family": "an error in a change of 0.25 eV, against a bar of 0.09 and 0.17 for predicting no change"}}, "no_result": "The superlattice's relaxation did not settle.", "run_times": ["r²SCAN+rVV10 relaxation of a strained layer in VASP, 2 runs (32 atoms): 1,602 to 2,379 s each on 16 vCPUs (AMD EPYC, Intel Xeon).", "r²SCAN and HSE06 levels of a strained layer in VASP, 2 runs (32 atoms): 1,097 to 2,632 s each on 16 vCPUs (AMD EPYC, Intel Xeon).", "r²SCAN levels of a strained layer, without and with spin–orbit coupling, in VASP, 2 runs (32 atoms): 675 to 1,219 s each on 16 vCPUs (AMD EPYC).", "r²SCAN relaxation of the superlattice in VASP, 4 runs (96 atoms): 3,287 to 5,459 s each on 60 vCPUs (AMD EPYC)."]}